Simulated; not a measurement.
{"formula": "CaPtGa", "space_group": "Pnma", "property": "plasma frequency and Fermi velocity", "method": {"name": "r²SCAN", "program": "The DFT code and BoltzTraP2 26.3.1", "known_error": "In our tests on 28 metals, its plasma frequencies missed the measured ones by 13% in the median and were mostly too high, most of all in the magnets Fe and FeSn, at 1.7 and 2.6 times the measured."}, "notes": ["BoltzTraP2 interpolated the bands from 2565 irreducible k-points. The sums over the Fermi surface are at 300 K, without spin–orbit coupling. The plasma frequency is Drude's, unscreened. All electrons are taken to have one mean free path λ, which isn't calculated. Correlations that make electrons heavier are left out."], "values": {"plasma_frequency_eV": 4.28, "rms_fermi_velocity_1e5_m_per_s": 5.08, "resistivity_times_mean_free_path_1e-16_ohm_m2": 14.8, "lowest_plasma_frequency_eV": 3.29, "highest_plasma_frequency_eV": 5.13, "resistivity_times_mean_free_path_along_best_axis_1e-16_ohm_m2": 10.9, "resistivity_times_mean_free_path_along_worst_axis_1e-16_ohm_m2": 24.3}, "structure": {"cell": {"a": 7.094, "b": 4.423, "c": 7.571}, "sites": [["Ca", "4c", 0.0133, 0.25, 0.1872], ["Pt", "4c", 0.294, 0.25, 0.8945], ["Ga", "4c", 0.163, 0.25, 0.575]], "relaxed_in": "r²SCAN", "starting_structure": "a measured one from the Crystallography Open Database"}, "ground_state": {"method": "r²SCAN", "program": "dft", "energy_above_hull_meV_per_atom": 0, "magnetic_order": "none"}, "notes_on_the_results": {"notes": ["The plasma frequency is 5.13 eV along b, 4.23 along a and 3.29 along c, with a root mean square of 4.28.", "The resistivity times λ is 10.9 × 10⁻¹⁶ Ω m² along b, 14.4 along a and 24.3 along c, with a harmonic mean of 14.8."]}, "run_times": {"this_property": ["r²SCAN single point with band energies, 10 runs (12 atoms, 180 k-points): from 8 s (bands at 69 k-points) to 74 s (bands at 1,282 k-points) on 16 vCPUs, summing to 6.5 min.", "BoltzTraP2, band interpolation and Boltzmann transport, 5 runs (12 atoms, 8 bands): from 4 s (69 irreducible k-points) to 36 s (2,565 irreducible k-points) on 4 vCPUs (Intel Xeon), summing to 63 s.", "Together these used 1.8 vCPU-hours."]}}